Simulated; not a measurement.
{"formula": "CuSeO4", "space_group": "P2_1/m", "property": "surface energy and band edges", "of": {"face": "(1 2 0)", "termination": "O, with O at 1.15 Å beneath it as cut"}, "method": {"name": "r²SCAN on a slab, with HSE06 for the band edges that are marked so", "program": "dft", "known_error": "Magnets with a gap are untested, and on ten faces of other crystals ionisation energies were on average 0.8 eV too low in r²SCAN and 0.4 eV off in HSE06, and up to 1.7 and 1.1 too low."}, "notes": ["The slab was started in the crystal's magnetic order, and no other was tried at the face.", "The band edges are the crystal's own, and leave out the face's states in the gap.", "The moments are sizes, for each element's outermost atoms, however deep those lie. Each is within a sphere whose radius is about 0.4 of its atom's shortest bond, so a change in that bond at the face changes the value by that alone.", "The cut isn't flat, but goes round some atoms.", "The cut breaks 10.8 Cu–O (1.92 to 2.39 Å) bonds per nm², for the two new faces together.", "The slab's atoms weren't shaken in DFT, so any distortion that orders the orbitals at the face may have been missed. In our tests with a U on six faces whose ions have a choice of orbitals, shaking lowered two surface energies, by 12 and 23%.", "The slab is bare and stoichiometric. A learned potential (PET-OMat) chose its cut and starting positions, from which r²SCAN relaxed it, with its middle held. A reconstruction may have been missed.", "The remaining notes are on the crystal's structure and ground state.", "r²SCAN binds monovalent Cu in oxides too weakly against divalent Cu and the metal, by about 0.1 eV for each Cu atom in our test against measurement. So it makes Cu₂O unstable against CuO and Cu, though the real one is stable.", "r²SCAN can choose the wrong magnetic order, or give one to a crystal that really has none."], "caution": "The crystal's structure or ground state is in some doubt; see the notes after the results.", "structure": {"cell": {"a": 4.706, "b": 6.535, "c": 5.088, "beta": 110.8}, "sites": [["Cu", "2a", 0, 0, 0], ["Se", "2e", 0.3611, 0.25, 0.6696], ["O", "2e", 0.2841, 0.25, 0.331], ["O", "2e", 0.7467, 0.25, 0.8303], ["O", "4f", 0.2374, 0.0383, 0.7662]], "relaxed_in": "r²SCAN", "starting_structure": "a calculated one from the Materials Project", "slab": {"atoms": 144, "thickness_A": 15.7, "surface_cell": {"a": 10.18, "b": 11.46, "gamma": 73.0}}}, "values": {"surface_energy_J_per_m2": 0.43, "ionisation_energy_eV": 7.71, "electron_affinity_eV": 6.53, "ionisation_energy_hse06_eV": 9.21, "electron_affinity_hse06_eV": 5.4, "gap_at_face_eV": 0.8, "empty_surface_states_below_conduction_bottom_eV": 0.38, "tensile_surface_stress_averaged_over_directions_N_per_m": 0.9, "outer_atoms_move_out_from_slab_middle_A": {"O": 0.08}, "moment_within_spheres_of_topmost_atoms_μB": {"Cu": 0.66}, "their_moment_within_spheres_in_the_crystal_μB": {"Cu": 0.69}}, "ground_state": {"method": "r²SCAN", "program": "dft", "energy_above_hull_meV_per_atom": 13, "magnetic_order": "antiferromagnetic"}, "notes_on_the_results": {"notes": ["The remaining notes are on the crystal's structure and ground state.", "The crystal's relaxation began in space group Cmcm with 12 atoms in the primitive cell, and didn't keep that symmetry.", "The crystal lies 13 meV per atom above another structure of this formula, one from the Materials Project in space group Pnma.", "Without a U, the gap in r²SCAN of a compound with moments on an open d shell can be several times too narrow."]}, "run_times": {"this_property": ["The learned potential PET-OMat, first guess at the structure, which DFT may not use (24 atoms): 9 s on 4 vCPUs (AMD EPYC).", "The learned potential PET-OMat, screening and relaxations of candidate slabs, 4 runs: from 3.0 min (at most 96 atoms, 1 face) to 8.3 min (at most 96 atoms, 10 faces) on 16 vCPUs (AMD EPYC), summing to 21 min.", "r²SCAN relaxation in a fixed cell, 6 runs (spin-polarised, cell with vacuum): from 54 s (48 atoms, 12 k-points, 5 steps) to 5.5 min (144 atoms, 6 k-points, 7 steps) on 16 vCPUs (AMD EPYC), summing to 16 min.", "r²SCAN single point, 12 runs (spin-polarised): from 11 s (24 atoms, 60 k-points) to 3.9 min (144 atoms, 9 k-points, cell with vacuum) on 16 vCPUs (AMD EPYC), summing to 16 min.", "r²SCAN single point with band energies, 3 runs (spin-polarised, cell with vacuum): from 3.2 min (72 atoms, 20 k-points, bands at 22 k-points) to 6.4 min (120 atoms, 15 k-points, bands at 14 k-points) on 16 vCPUs (AMD EPYC), summing to 16 min.", "r²SCAN single point with band energies (24 atoms, 30 k-points, bands at 1 k-point, spin-polarised): 18 s on 4 vCPUs (AMD EPYC).", "HSE06 single point with band energies (24 atoms, 30 k-points, bands at 3 k-points, spin-polarised): 65 s on 16 vCPUs (AMD EPYC).", "HSE06 single point, 3 runs (spin-polarised, cell with vacuum): from 2.8 min (48 atoms, 6 k-points) to 15 min (96 atoms, 4 k-points) on 16 vCPUs (AMD EPYC), summing to 26 min.", "Together these used 26 vCPU-hours.", "These runs were for 3 cuts of its faces together."]}}